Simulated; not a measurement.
{"formula": "C11H13N2O5PZn", "space_group": "P2_1", "property": "spin–orbit splittings at the band edges", "method": {"name": "r²SCAN with spin–orbit coupling", "program": "dft", "known_error": "In our tests on 11 semiconductors with no atom heavier than tellurium, r²SCAN's split-off energies were typically 5% under the measured ones (in Carrier and Wei, arXiv:cond-mat/0403409), while its gaps are usually too narrow, and its spin splittings have had only one test against measurement (Sakano et al., arXiv:1205.3005)."}, "notes": ["The bands, and so the gap, were made self-consistent with spin–orbit coupling, with no atom moved.", "Coordinates of k are in the reciprocal axes of the conventional cell.", "The remaining notes are on the crystal's structure and ground state.", "The gap in r²SCAN+rVV10 is typically 20 to 30% too narrow, by our tests."], "structure": {"cell": {"a": 9.142, "b": 5.114, "c": 13.678, "beta": 99.61}, "sites": [["N", "2a", 0.0461, 0, 0.396], ["N", "2a", 0.2171, 0.5588, 0.0679], ["H", "2a", 0.0249, 0.3552, 0.5931], ["H", "2a", 0.0321, 0.5714, 0.7578], ["H", "2a", 0.1128, 0.2406, 0.1226], ["H", "2a", 0.1447, 0.8862, 0.6014], ["H", "2a", 0.1734, 0.4991, -0.0033], ["H", "2a", 0.1846, 0.7053, 0.2635], ["H", "2a", 0.22, 0.7595, 0.0696], ["H", "2a", 0.32, 0.4749, 0.2476], ["H", "2a", 0.3252, 0.4949, 0.0853], ["H", "2a", 0.3424, 0.1543, 0.6993], ["H", "2a", 0.3835, 0.625, 0.4452], ["H", "2a", 0.4572, 0.524, 0.6217], ["H", "2a", 0.4613, 0.0004, 0.221], ["Zn", "2a", 0.3309, 0.0889, 0.9096], ["C", "2a", 0.0264, 0.0819, 0.886], ["C", "2a", 0.0458, 0.127, 0.3072], ["C", "2a", 0.1248, 0.4497, 0.1376], ["C", "2a", 0.1511, 0.11, 0.4674], ["C", "2a", 0.1512, 0.3213, 0.3193], ["C", "2a", 0.1943, 0.0477, 0.5674], ["C", "2a", 0.2, 0.4994, 0.2445], ["C", "2a", 0.2189, 0.3159, 0.4215], ["C", "2a", 0.3054, 0.1997, 0.6217], ["C", "2a", 0.3303, 0.4653, 0.478], ["C", "2a", 0.3716, 0.407, 0.5776], ["P", "2a", 0.504, 0.5927, 0.869], ["O", "2a", 0.032, 0.3074, 0.9201], ["O", "2a", 0.1353, 0.9476, 0.8666], ["O", "2a", 0.3575, 0.0345, 0.0543], ["O", "2a", 0.3646, 0.4557, 0.8892], ["O", "2a", 0.4813, 0.8889, 0.8571]], "relaxed_in": "r²SCAN+rVV10", "starting_structure": "a measured one from the Crystallography Open Database"}, "values": {"r²SCAN_gap_without_the_coupling_eV": 3.53, "r²SCAN_gap_with_the_coupling_eV": 3.53, "valence_top_at": "near k = (0.5, 0.48, −0.04)", "conduction_bottom_at": "near k = (0, 0.38, 0)", "valence_spin_splitting_meV": 0, "conduction_spin_splitting_meV": 0}, "ground_state": {"method": "r²SCAN+rVV10", "program": "dft", "energy_above_hull_meV_per_atom": 164, "magnetic_order": "none"}, "notes_on_the_results": {"notes": ["Without the coupling, neither edge is a threefold level that lies clear of the other bands, so no split-off energy is given.", "Spins at the valence edge: the band's two branches lie within 1 meV of each other. The edge lies 0.032 Å⁻¹ from the zone-boundary point k = (0.5, 0.5, 0), where time reversal makes them meet, and 3.0 meV higher than the band there. That is more than the splitting, so the edge has been moved by something else, and no linear coefficient describes it.", "Spins at the conduction edge: the band's two branches lie within 1 meV of each other. The edge lies 0.154 Å⁻¹ from the zone-boundary point k = (0, 0.5, 0), where time reversal makes them meet, and 43 meV lower than the band there. That is more than the splitting, so the edge has been moved by something else, and no linear coefficient describes it."]}, "run_times": {"this_property": ["r²SCAN single point, 2 runs (66 atoms): 12 s (18 k-points) and 30 s (72 k-points) on 16 vCPUs (AMD EPYC).", "r²SCAN single point with band energies, 3 runs (66 atoms, 18 k-points): from 32 s (bands at 23 k-points) to 46 s (bands at 43 k-points) on 16 vCPUs (AMD EPYC), summing to 2.0 min.", "r²SCAN+SOC single point with band energies (66 atoms, 18 k-points, with a search for the band edges over many further k-points): 3.7 min on 16 vCPUs (AMD EPYC).", "Together these used 1.7 vCPU-hours."]}}